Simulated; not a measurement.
{"formula": "BaGeO2S", "space_group": "Cmcm", "property": "band gap", "method": {"name": "HSE06, without phonons or spin–orbit coupling, but for the values that name the coupling", "program": "dft", "known_error": "In our tests on crystals other than halides to which it gave 4 to 6 eV, HSE06 missed 14 measured band gaps by 0.4 eV on average, nearly always too narrow, and 28 edges of absorption by as much, either way."}, "values": {"band_gap_eV": 4.19, "gap_type": "direct", "valence_top_at": "Γ", "conduction_bottom_at": "Γ", "least_direct_gap_eV": 4.19, "band_gap_with_spin_orbit_eV": 4.17}, "structure": {"cell": {"a": 6.203, "b": 12.258, "c": 5.311}, "sites": [["Ba", "4c", 0, 0.1393, 0.25], ["Ge", "4c", 0, 0.5364, 0.25], ["O", "8e", 0.3003, 0, 0], ["S", "4c", 0, 0.7179, 0.25]], "relaxed_in": "r²SCAN", "starting_structure": "a calculated one from the Alexandria database"}, "ground_state": {"method": "r²SCAN", "program": "dft", "energy_above_hull_meV_per_atom": 74, "band_gap_eV": 3.4, "magnetic_order": "none"}, "notes_on_the_results": {"notes": ["The gap with spin–orbit coupling is HSE06's, less the 0.02 eV that the coupling takes from the gap in r²SCAN on this structure."]}, "run_times": {"this_property": ["HSE06 single point with band energies (10 atoms, 36 k-points, bands at 4 k-points): 11 s on 16 vCPUs (AMD EPYC).", "r²SCAN+SOC single point with band energies (10 atoms, 48 k-points, with a search for the band edges over many further k-points): 10 s on 16 vCPUs (AMD EPYC).", "Together these used 5.6 vCPU-minutes.", "Of these, the runs added for a study of the band edges with spin–orbit coupling (methods run: r²SCAN+SOC) used 2.7 vCPU-minutes.", "A calculation may also rest on runs that weren't added for it."]}}